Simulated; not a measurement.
{"formula": "CrVF6", "space_group": "R-3", "property": "effective masses", "method": {"name": "r²SCAN+U without spin–orbit coupling or phonons, as the bare bands' conductivity masses, averaged over each edge's carriers at 300 K", "program": "The DFT code and BoltzTraP2 26.3.1"}, "notes": ["A carrier's mass is the harmonic mean over directions.", "The distance to the next band is the least at one k-point, among the states within 0.1 eV of the edge.", "A density-of-states mass is that of one band with both spins which would hold as many carriers.", "The moments are held in their order, which a real crystal may have lost at 300 K. Another order, even of nearly the same energy, can halve or double a heavy mass.", "Values are capped at 50 mₑ. A heavier mass is only rough, and the interpolation's noise can make it far too light.", "These masses can depend strongly on the U, and with the same U two codes differed by a quarter in one of our tests. Real carriers in such a crystal may hop as small polarons, which are left out.", "Coordinates of k are in the reciprocal axes of the conventional cell.", "The remaining notes are on the crystal's structure and ground state.", "In our tests on five chlorides and bromides, the gap in r²SCAN with a U was up to 1.5 eV too narrow. We have tested no fluoride, whose gap may be several eV too narrow.", "r²SCAN+U can choose the wrong magnetic order, or give one to a crystal that really has none."], "caution": "Some of these results are doubtful; see the notes after them.", "structure": {"cell": {"a": 4.985, "c": 13.385}, "sites": [["Cr", "3a", 0, 0, 0], ["V", "3b", 0, 0, 0.5], ["F", "18f", 0.002, 0.3743, 0.749]], "relaxed_in": "r²SCAN+U (U = 1 eV on Cr and 1 eV on V)", "starting_structure": "a calculated one from the Alexandria database"}, "values": {"electron_mass_mₑ": "over 50", "electron_masses_by_direction_mₑ": {"in the ab plane": "over 50", "along c": "over 50"}, "electron_density_of_states_mass_mₑ": 25, "effective_density_of_conduction_states_at_300_K_per_cm3": 3.1e+21, "conduction_bottom_at": "zone-boundary point k = (0.5, 0, 0.5)", "distance_to_the_next_conduction_band_of_its_spin_eV": 0.66, "distance_to_the_conduction_bottom_of_the_other_spin_eV": 1.09, "hole_mass_mₑ": 17, "hole_masses_by_direction_mₑ": {"in the ab plane": 25, "along c": 11}, "hole_density_of_states_mass_mₑ": 22, "effective_density_of_valence_states_at_300_K_per_cm3": 2.6e+21, "valence_top_at": "near k = (0.11, 0.11, 0.83)", "distance_to_the_next_valence_band_of_its_spin_eV": 0.0, "distance_to_the_valence_top_of_the_other_spin_eV": "over 3"}, "ground_state": {"method": "r²SCAN+U", "program": "dft", "energy_above_hull_meV_per_atom": 0, "magnetic_order": "ferromagnetic"}, "notes_on_the_results": {"notes": ["Electrons, whose edge lies at the zone-boundary point k = (0.5, 0, 0.5): 60 mₑ in the ab plane and 68 along c, with a harmonic mean of 62. Their density-of-states mass, that of one band with both spins which would hold as many carriers as all their valleys do, is 24.7 mₑ. At the edge's own wavevector, the next band of its spin lies 1.24 eV higher. Among the states within 0.1 eV of the edge, that vertical distance falls to about 0.66 eV. The other spin's edge lies about 1.09 eV higher.", "Holes, whose edge lies at a point near k = (0.11, 0.11, 0.83): 24.7 mₑ in the ab plane and 10.8 along c, with a harmonic mean of 17.3. Their density-of-states mass, that of one band with both spins which would hold as many carriers as all their valleys do, is 21.8 mₑ. At the edge's own wavevector, the next band of its spin lies 0.14 eV lower. Among the states within 0.1 eV of the edge, that vertical distance falls to zero. The other spin's edge lies about 3.39 eV lower.", "HSE06 puts the valence top near k = (0.18, 0.05, 0.96), so the holes' masses may differ from these.", "The gap of these bands, 1.83 eV, is well under HSE06's, 3.70, but HSE06 can overstate the gaps of such compounds, so either may be the nearer."], "on_the_method": {"known_error": "We have no test on magnets or on bands as narrow as its electrons' and holes', whose masses depend strongly on the functional and the U, and whose real carriers often hop as small polarons."}}, "run_times": {"this_property": ["r²SCAN+U single point with band energies, 4 runs (8 atoms, 8×8×8 k-mesh, spin-polarised): from 8 s (bands at 112 k-points) to 17 s (bands at 232 k-points) on 16 vCPUs (AMD EPYC), summing to 53 s.", "r²SCAN+U single point with band energies, 2 runs (8 atoms, 8×8×8 k-mesh, spin-polarised): 15 s (bands at 1 k-point) and 17 s (bands at 11 k-points) on 4 vCPUs (AMD EPYC).", "BoltzTraP2, band interpolation and Boltzmann transport (8 atoms, 3 bands, 315 irreducible k-points): 10 s on 4 vCPUs (Intel Xeon).", "Together these used 17 vCPU-minutes."]}}